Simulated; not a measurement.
{"formula": "LaAgSb2", "space_group": "P4/nmm", "property": "the elastic constants, and the bulk, shear and Young's moduli", "method": {"name": "small strains, starting from the crystal as relaxed in MS2", "program": "VASP 6.6.1", "run_in": "MS2", "as_run": ["VASP strained the relaxed crystal, in MS2."], "in_general": "The cell is strained slightly along each independent direction, its atoms are relaxed, and the elastic constants are read from the stresses, in the ground state's own method and magnetic order. The moduli are Hill's means for a dense polycrystal at 0 K. They say how a perfect crystal gives at first, and nothing of when it yields or breaks. Our DFT code, VASP or ABINIT gives the forces and stresses, and our own scripts fit the constants to them. Outside our DFT code they also relax the atoms, and they correct VASP's stress for its cutoff."}, "notes": ["VASP strained the relaxed crystal, in MS2."], "structure": {"origin_choice": 2, "cell": {"a": 4.39, "c": 10.743}, "sites": [["La", "2c", 0.25, 0.25, 0.2591], ["Ag", "2a", 0.75, 0.25, 0], ["Sb", "2b", 0.75, 0.25, 0.5], ["Sb", "2c", 0.25, 0.25, 0.8315]], "relaxed_in": "MS2", "starting_structure": "a calculated one from the Materials Project"}, "values": {"bulk_modulus_in_GPa": 67, "shear_modulus_in_GPa": 37, "Young's_modulus_in_GPa": 94}, "notes_on_the_results": {"notes": ["Elastic constants in GPa (atoms relaxed under strains of about 2%, x along a and y in the plane of a and b): C₁₁ = 121, C₁₂ = 54.9, C₁₃ = 45.8, C₃₃ = 84.5, C₄₄ = 38.0, C₆₆ = 56.5.", "A polycrystal, by Hill's mean: bulk modulus 67.4 GPa, shear modulus 37.2 GPa, Young's modulus 94.3 GPa, Poisson's ratio 0.27."]}, "run_times": {"this_calculation": ["The learned potential PET-OMat, finite-difference Hessian to precondition DFT's relaxation, 4 runs (8 atoms): 10 to 11 s each on 4 vCPUs (Intel Xeon), summing to 42 s.", "VASP, MS2 relaxation in a fixed cell for the elastic constants, 4 runs (8 atoms, 1,792 k-points): from 83 min to 3.2 h (both of those: 4 steps) on 32 vCPUs, summing to 9.1 h.", "Together these used 292 vCPU-hours."]}}